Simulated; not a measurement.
{"formula": "C13H14ClN5", "space_group": "P-1", "property": "Bader charges", "method": {"name": "r²SCAN+rVV10, with Bader's analysis of the density", "program": "our DFT code", "known_error": "In our tests on over 100 crystals, our DFT code's and VASP's mean charges of an element differed by 0.01 e in the median, and by about 0.3 e at most, in perchlorates, where our DFT code's match a calculation with all the electrons."}, "notes": ["Sites are numbered by element in the order of the structure's list, and are given only where an element's atoms differ by 0.05 e or more.", "A Bader charge is not an oxidation state: in a salt it's usually smaller, and in an alloy it also counts how the atoms share the space.", "Our own script averages the atoms' charges, and gives any maximum of the density on a bond between two like atoms of a non-metal or metalloid to those atoms.", "The remaining notes are on the crystal's structure and ground state.", "In a crystal of molecules, the gap in r²SCAN+rVV10 was typically 35 to 45% narrower than by G₀W₀ in our tests."], "structure": {"cell": {"a": 5.844, "b": 7.854, "c": 13.296, "alpha": 85.87, "beta": 83.64, "gamma": 76.68}, "sites": [["C", "2i", 0.0055, 0.4528, 0.3464], ["C", "2i", 0.0447, 0.0175, 0.6415], ["C", "2i", 0.0673, 0.4529, 0.7393], ["C", "2i", 0.0808, 0.091, 0.1931], ["C", "2i", 0.102, 0.9204, 0.7295], ["C", "2i", 0.1073, 0.5922, 0.188], ["C", "2i", 0.1788, 0.2214, 0.9208], ["C", "2i", 0.1894, 0.9001, 0.3702], ["C", "2i", 0.1973, 0.7228, 0.9179], ["C", "2i", 0.2239, 0.219, 0.0313], ["C", "2i", 0.2483, 0.4117, 0.3558], ["C", "2i", 0.2435, 0.7228, 0.0278], ["C", "2i", 0.3575, 0.9256, 0.2922], ["H", "2i", 0.1193, 0.5895, 0.5965], ["H", "2i", 0.183, 0.0277, 0.5814], ["H", "2i", 0.1934, 0.0873, 0.8982], ["H", "2i", 0.2138, 0.5879, 0.8964], ["H", "2i", 0.2531, 0.422, 0.7505], ["H", "2i", 0.2393, 0.8214, 0.4379], ["H", "2i", 0.2444, 0.3488, 0.0492], ["H", "2i", 0.2627, 0.8524, 0.0461], ["H", "2i", 0.2831, 0.8528, 0.7368], ["H", "2i", 0.3157, 0.2737, 0.875], ["H", "2i", 0.3346, 0.7742, 0.872], ["H", "2i", 0.3873, 0.1246, 0.0442], ["H", "2i", 0.4078, 0.6295, 0.0403], ["H", "2i", 0.456, 0.1309, 0.7015], ["N", "2i", 0.0343, 0.1703, 0.0992], ["N", "2i", 0.0551, 0.6725, 0.0959], ["N", "2i", 0.3082, 0.0187, 0.2061], ["N", "2i", 0.338, 0.5478, 0.2038], ["N", "2i", 0.4062, 0.4571, 0.2878], ["Cl", "2i", 0.3577, 0.2938, 0.4627]], "relaxed_in": "r²SCAN+rVV10", "starting_structure": "a measured one from the Crystallography Open Database"}, "values": {"mean_charges_e": {"C": 0.36, "H": 0.06, "N": -1.04, "Cl": -0.25}, "charges_of_unlike_sites_e": {"C1": 0.03, "C2": -0.05, "C3": -0.01, "C4": 1.0, "C5": -0.04, "C6": 1.01, "C7": 0.36, "C8": -0.03, "C9": 0.37, "C10": 0.36, "C11": 0.7, "C12": 0.36, "C13": 0.56, "H1": 0.11, "H2": 0.06, "H3": 0.04, "H4": 0.03, "H5": 0.12, "H6": 0.05, "H7": 0.02, "H8": 0.04, "H9": 0.08, "H10": 0.06, "H11": 0.06, "H12": 0.07, "H13": 0.06, "H14": 0.04, "N1": -1.25, "N2": -1.25, "N3": -1.31, "N4": -0.67, "N5": -0.71}, "mean_basin_volumes_Å3": {"C": 9.0, "H": 5.8, "N": 12.9, "Cl": 32.2}}, "ground_state": {"method": "r²SCAN+rVV10", "program": "our DFT code", "energy_above_hull_meV_per_atom": 270, "magnetic_order": "none"}, "notes_on_the_results": {"notes": ["The remaining notes are on the crystal's structure and ground state.", "Its volume ends 6% smaller than in the measured structure from which it began. The calculation leaves out thermal and zero-point expansion."]}, "run_times": {"this_property": ["Our DFT code, r²SCAN+rVV10 single point with Bader charges (66 atoms, 80 k-points): 39 s on 16 vCPUs (AMD EPYC)."]}}